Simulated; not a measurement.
{"title": "SiH₄(g) + H* → SiH₃* + H₂(g), at a surface Si atom on H-covered Si₀.₇₅Ge₀.₂₅(001)-2×1, strained to the lattice of Si (−1.0%)", "sort": "exchange with a surface group", "process": "epitaxy on Si₀.₇₅Ge₀.₂₅ from the vapour, or its doping, pretreatment or contamination", "equation": "SiH₄(g) + H* → SiH₃* + H₂(g)", "surface": "H-covered Si₀.₇₅Ge₀.₂₅(001)-2×1, strained to the lattice of Si (−1.0%): rows of dimers, eight to a cell. Each dangling bond bears H. The site is a surface Si atom. In the equation, * marks a group on the surface.", "molecules": ["silane"], "series": [{"series": "exchange with a surface group, as the crystal changes (reaction: SiH₄(g) + H* → SiH₃* + H₂(g); face: (001)-2×1; cover of the other sites: H; strain: that of growth on Si; at a surface Si atom)", "what_changes": "the crystal", "here": "Si₀.₇₅Ge₀.₂₅"}, {"series": "exchange with a surface group, as the reaction changes (crystal: Si₀.₇₅Ge₀.₂₅; face: (001)-2×1; cover of the other sites: H; strain: that of growth on Si; at a surface Si atom)", "what_changes": "the reaction", "here": "SiH₄(g) + H* → SiH₃* + H₂(g)"}], "method": {"slab": "The slab has 7 atomic layers, and was built, before its strain, at the weighted mean of the r²SCAN+rVV10 lattice constants of Si and Ge. Its atoms are in one fixed random arrangement, apart from the site's, and other arrangements would give other values. Its lowest two layers are held, as is the underside's ending of H. The top's reconstruction and cover were chosen, and weren't tested against others. For this record DFT relaxed all but the 64 held atoms of the slab's 160 (Ge₂₇Si₈₅H₄₈), in a periodic cell of 15.37 by 15.37 Å at 90° (2.36 nm²) that is 30 Å high.", "dft": "Plane-wave PAW DFT in our DFT code, with a cutoff of 510 eV (around which the plane waves fade out), the single k-point (0.25, 0.25), Gaussian smearing of 0.02 eV and a dipole correction. Each gas is one molecule in a box, at the same cutoff. Structures were converged on r²SCAN+rVV10's own forces, to 0.03 eV/Å unless a doubt says otherwise, by our optimiser, in which a learned potential only chooses the next point. Each energy is then a single point with a search for lower electronic states, magnetic ones included. The values in HSE06-D3(BJ), rev-vdW-DF2, RPBE and ωB97M-V are such single points on r²SCAN+rVV10's structures, and not those methods' own minima or saddles. RPBE has no dispersion term, so can put a state that dispersion binds, as it does a large adsorbed molecule, far too high.", "search": "Paths were searched with the potential PET-MAD (PET-MAD-S 1.6, learned from r²SCAN without spin), with D3(BJ) added. From 2 choices of reacting atoms it relaxed 112 poses with the bonds half made, tried to climb from 20 of them to saddles, and drove the bonds from 10 other starts, and found 12 paths, repeats included. The choices were of these sorts: the two bonds swap partners; the molecule's Si atom gives one of its own H atoms to the leaving group, and takes the surface's. 6 of the lowest paths were then tried in DFT. The record gives one that runs downhill from the gas if there is one, and otherwise the lowest, preferring those without side reactions. Each saddle has a negative curvature in DFT, and was followed down on both sides. A lower path, or another reaction altogether, may exist. Any barrier between the gas and the path's start wasn't searched for in DFT.", "clusters": "A value “on a cluster” is the slab's in ωB97M-V, plus the named method's less ωB97M-V's on H14GeSi4, which is cut from each structure around the reacting atoms, with H on its 8 cut bonds. A gas is its own cluster. Those runs are our DFT code's, all-electron and scalar-relativistic, with the functionals in x2c-TZVPPall with added diffuse functions, and with no counterpoise correction. CCSD(T) is on restricted Hartree–Fock orbitals, with a frozen core and frozen natural orbitals, in x2c-TZVPPall, and MP2 adds the step to x2c-QZVPPall with diffuse functions, without extrapolating. Whatever the cluster leaves out, such as most of a molecule's binding by dispersion, stays the hybrid's. As a test of the cut, the change from r²SCAN+rVV10 to ωB97M-V in the barrier differs by 0.02 eV between cluster and slab, or 1% of that value.", "zero_point_terms": "They are harmonic, from the vibrations of 11 atoms at and around the reacting bonds, with all the others held. Each is for r²SCAN+rVV10's own states, and needn't suit a method whose value is between others.", "warnings": "The optimiser's points go through the program's interface for dynamics, which can warn of a trajectory's energy whenever the search jumps to an unrelated structure. A real change of electronic state at a given structure shows against its single point, and is then listed as a doubt."}, "known_errors": ["This sort of step hasn't been checked against measurements. Where 17 of our saddles' energies from the gas were set against experiments, mostly for small molecules on silicon and metals, r²SCAN+rVV10 was off by 0.38 eV on average (70% of their mean size), and too low in 16. On the same structures the error was 0.30 eV (55%) in rev-vdW-DF2, 0.28 eV (51%) in RPBE.", "In 94 random steps of this kind, a second search with two to four times the tries found a path more than 0.1 eV lower, or one with no barrier, in 6, where barriers averaged 1.0 eV. Six slower ones hadn't ended, and neither search can find a mechanism that wasn't among its routes.", "On our structures, mostly of non-metals, VASP's single points repeated 133 of r²SCAN+rVV10's barriers to 0.008 eV on average (1% of their mean size), and 159 reaction energies to 0.012 eV (1%). A finer k-mesh moved such values by under 0.01 eV on average (under 1%), and by 0.17 eV at most.", "Energies are electronic ones, extrapolated to no smearing, with no zero-point, thermal or entropy terms and no spin–orbit coupling. They hold for this slab and coverage, and the slab's size wasn't varied for this case."], "reacting_bonds": {"site_and_mechanism": "the molecule's Si atom gives one of its own H atoms to the leaving group, and takes the surface's", "bonds_to_form": ["Si161–Si11", "Si161–H159", "H163–H162"], "bonds_to_break": ["Si161–H162", "Si161–H163", "Si11–H159"]}, "outcome": "One saddle was found on the path.", "values": [{"quantity": "barrier", "definition": "The energy of the saddle less that of the path's start.", "eV": {"r²SCAN+rVV10": 2.36, "CCSD(T) on a cluster": 2.56, "HSE06-D3(BJ)": 2.37, "rev-vdW-DF2": 2.24, "RPBE": 2.34, "ωB97M-V": 2.5}, "agreement": "The slab's 4 methods with dispersion span 0.26 eV, or 11% of r²SCAN+rVV10's value.", "zero_point_term_to_add_eV": {"r²SCAN+rVV10": -0.11}}, {"quantity": "saddle's energy from the gas", "definition": "The energy of the saddle less that of the reactants apart. It's negative where the saddle lies below the gas's level.", "eV": {"r²SCAN+rVV10": 2.16, "CCSD(T) on a cluster": 2.3, "HSE06-D3(BJ)": 2.07, "rev-vdW-DF2": 2.05, "RPBE": 2.52, "ωB97M-V": 2.23}, "agreement": "The slab's 4 methods with dispersion agree on the sign, and span 0.18 eV, or 8% of r²SCAN+rVV10's value. RPBE, without dispersion, has the same sign as r²SCAN+rVV10.", "zero_point_term_to_add_eV": {"r²SCAN+rVV10": -0.07}}, {"quantity": "reverse barrier", "definition": "The energy of the saddle less that of the path's end.", "eV": {"r²SCAN+rVV10": 2.35, "CCSD(T) on a cluster": 2.48, "HSE06-D3(BJ)": 2.4, "rev-vdW-DF2": 2.29, "RPBE": 2.51, "ωB97M-V": 2.36}, "agreement": "The slab's 4 methods with dispersion span 0.11 eV, or 5% of r²SCAN+rVV10's value.", "zero_point_term_to_add_eV": {"r²SCAN+rVV10": -0.01}}, {"quantity": "largest rise", "definition": "Each method's own largest rise from one state to a later one, between the reactants and the products, among the states that it calculated. In r²SCAN+rVV10 it's from the path's start to the saddle.", "eV": {"r²SCAN+rVV10": 2.36, "CCSD(T) on a cluster": 2.56, "HSE06-D3(BJ)": 2.37, "rev-vdW-DF2": 2.24, "RPBE": 2.52, "ωB97M-V": 2.5}, "agreement": "The slab's 4 methods with dispersion span 0.26 eV, or 11% of r²SCAN+rVV10's value.", "zero_point_term_to_add_eV": {"r²SCAN+rVV10": -0.11}}, {"quantity": "adsorption energy", "definition": "The energy of the path's start less that of the reactants apart. It's negative where the gas binds, before it reacts. Only places near the reacting sites were searched.", "eV": {"r²SCAN+rVV10": -0.19, "CCSD(T) on a cluster": -0.26, "HSE06-D3(BJ)": -0.3, "rev-vdW-DF2": -0.2, "RPBE": 0.18, "ωB97M-V": -0.27}, "agreement": "The slab's 4 methods with dispersion agree on the sign, and span 0.11 eV, or 58% of r²SCAN+rVV10's value. RPBE, without dispersion, has the opposite sign to r²SCAN+rVV10.", "zero_point_term_to_add_eV": {"r²SCAN+rVV10": 0.04}}, {"quantity": "reaction energy", "definition": "The energy of the products apart less that of the reactants apart. It's negative where the step releases energy. The surface after was relaxed from this path's end, and may not be in its lowest form.", "eV": {"r²SCAN+rVV10": -0.17, "CCSD(T) on a cluster": -0.14, "HSE06-D3(BJ)": -0.28, "rev-vdW-DF2": -0.21, "RPBE": 0.01, "ωB97M-V": -0.09}, "agreement": "The slab's 4 methods with dispersion agree on the sign, and span 0.19 eV, or 112% of r²SCAN+rVV10's value.", "zero_point_term_to_add_eV": {"r²SCAN+rVV10": -0.1}}, {"quantity": "reaction energy before anything leaves", "definition": "The energy of the path's end less that of the reactants apart.", "eV": {"r²SCAN+rVV10": -0.19, "CCSD(T) on a cluster": -0.18, "HSE06-D3(BJ)": -0.33, "rev-vdW-DF2": -0.25, "RPBE": 0.01, "ωB97M-V": -0.13}, "agreement": "The slab's 4 methods with dispersion agree on the sign, and span 0.20 eV, or 105% of r²SCAN+rVV10's value.", "zero_point_term_to_add_eV": {"r²SCAN+rVV10": -0.07}}, {"quantity": "desorption energy of what leaves", "definition": "The energy of the products apart less that of the path's end. It includes the surface's relaxation afterwards, and no barrier to it was searched for.", "eV": {"r²SCAN+rVV10": 0.02, "CCSD(T) on a cluster": 0.03, "HSE06-D3(BJ)": 0.05, "rev-vdW-DF2": 0.03, "RPBE": 0.0, "ωB97M-V": 0.03}, "agreement": "The slab's 4 methods with dispersion agree on the sign, and span 0.03 eV.", "zero_point_term_to_add_eV": {"r²SCAN+rVV10": -0.03}}], "rate_constants": {"about": "log₁₀ of rates in s⁻¹ over one saddle at one site, by harmonic transition-state theory. Each takes its method's energies, and r²SCAN+rVV10's quantum vibrations of the atoms that the zero-point terms cover, with those under 50 cm⁻¹ raised to that. The spread is that of the methods with dispersion. It isn't the whole error, since tunnelling, other paths, anharmonic motion and the other atoms' entropy are left out. None is given where a barrier is too low for the theory, or from a molecule that the method binds by under 3kT. They haven't been checked against measurements, and aren't rates of growth or etching.", "tables": [{"of": "From the gas over the saddle. It's for a free site and an ideal gas at 1 Torr, and holds while adsorbed molecules mostly desorb again. None is given where they would mostly fill the site.", "rates": [{"celsius": 400, "log10_per_second": {"r²SCAN+rVV10": -11.5, "CCSD(T) on a cluster": -12.5, "HSE06-D3(BJ)": -10.8, "rev-vdW-DF2": -10.6, "RPBE": -14.1, "ωB97M-V": -12.0}, "spread_in_decades": 1.9}, {"celsius": 600, "log10_per_second": {"r²SCAN+rVV10": -7.7, "CCSD(T) on a cluster": -8.4, "HSE06-D3(BJ)": -7.1, "rev-vdW-DF2": -7.0, "RPBE": -9.7, "ωB97M-V": -8.1}, "spread_in_decades": 1.4}, {"celsius": 800, "log10_per_second": {"r²SCAN+rVV10": -5.2, "CCSD(T) on a cluster": -5.9, "HSE06-D3(BJ)": -4.8, "rev-vdW-DF2": -4.7, "RPBE": -6.9, "ωB97M-V": -5.5}, "spread_in_decades": 1.2}, {"celsius": 1000, "log10_per_second": {"r²SCAN+rVV10": -3.5, "CCSD(T) on a cluster": -4.0, "HSE06-D3(BJ)": -3.1, "rev-vdW-DF2": -3.0, "RPBE": -4.9, "ωB97M-V": -3.8}, "spread_in_decades": 1.0}]}, {"of": "From the path's start over the saddle. The molecule can desorb instead, so this doesn't rank gases by how readily they react.", "rates": [{"celsius": 400, "log10_per_second": {"r²SCAN+rVV10": null, "CCSD(T) on a cluster": -5.4, "HSE06-D3(BJ)": -4.0, "rev-vdW-DF2": null, "RPBE": null, "ωB97M-V": -5.0}}, {"celsius": 600, "log10_per_second": {"r²SCAN+rVV10": null, "CCSD(T) on a cluster": null, "HSE06-D3(BJ)": 0.0, "rev-vdW-DF2": null, "RPBE": null, "ωB97M-V": -0.8}}]}]}, "states": {"about": "All of these are r²SCAN+rVV10's, unless a key names another method. An atom's number is its place in the cell, and a bonded neighbour is any atom within about 1.3 times the sum of the covalent radii, which at a saddle can be a mere contact. Energies count from the surface before the step, with any arriving gas far away. An imaginary wavenumber is from DFT's curvature along a direction that the optimiser's model gave, so its size is a lower limit. Stiff vibrations are the harmonic ones above 1300 cm⁻¹, of the atoms around the reacting bonds alone. Bader's charges are left out where their basins were doubtful, and on a slab with covalent bonds between like atoms, where their signs can mislead. Löwdin's are on another scale, and are too positive by the electrons that their orbitals miss, as their mean shows. A slab's gap and edges are those of the whole thin slab at its k-points, surface states and underside included, so they aren't the material's own. Those points omit Γ, so they can overstate even the slab's gap, and serve only to compare states. Where a molecule has no bound empty level, its LUMO is a state of its box. The dipole is the whole cell's, and is positive where its positive end is on top.", "in_order": [{"state": "the surface before the step", "is": "a minimum", "lengths_Å": {"Si11–H159": 1.49}, "stiff_vibrations_per_cm": [2156, 2163], "bonded_neighbours_Å": {"Si11": "H159 1.49, Si27 2.34, Si12 2.40, Ge23 2.38", "H159": "Si11 1.49"}, "loewdin_charges_e": {"Si11": 0.17, "H159": -0.04, "mean of all atoms": 0.04}, "gap_eV": {"r²SCAN+rVV10": 1.97, "HSE06-D3(BJ)": 2.42}, "band_edges_from_the_vacuum_eV": {"r²SCAN+rVV10": {"highest_filled": -5.23, "lowest_empty": -3.26}, "HSE06-D3(BJ)": {"highest_filled": -5.46, "lowest_empty": -3.04}}, "dipole_e_Å": 0.23}, {"state": "the arriving gas", "is": "a molecule of SiH₄", "lengths_Å": {"H163–H162": 2.42, "Si161–H162": 1.48, "Si161–H163": 1.48}, "stiff_vibrations_per_cm": [2237, 2242, 2243, 2244], "bonded_neighbours_Å": {"Si161": "H164 1.48, H163 1.48, H162 1.48, H165 1.48", "H162": "Si161 1.48", "H163": "Si161 1.48"}, "loewdin_charges_e": {"Si161": 0.56, "H162": -0.08, "H163": -0.08, "mean of all atoms": 0.05}, "homo_lumo_gap_eV": {"r²SCAN+rVV10": 8.81, "HSE06-D3(BJ)": 9.0}}, {"state": "the path's start", "is": "a minimum", "energy_eV": -0.19, "lengths_Å": {"Si161–Si11": 4.14, "Si161–H159": 2.98, "H163–H162": 2.42, "Si161–H162": 1.48, "Si161–H163": 1.48, "Si11–H159": 1.49}, "stiff_vibrations_per_cm": [2156, 2164, 2218, 2230, 2235, 2239], "bonded_neighbours_Å": {"Si11": "H159 1.49, Si27 2.34, Si12 2.40, Ge23 2.38", "H159": "Si11 1.49", "Si161": "H165 1.48, H163 1.48, H164 1.48, H162 1.48", "H162": "Si161 1.48", "H163": "Si161 1.48"}, "loewdin_charges_e": {"Si11": 0.18, "H159": -0.06, "Si161": 0.53, "H162": -0.11, "H163": -0.07, "mean of all atoms": 0.04}, "gap_eV": {"r²SCAN+rVV10": 1.97, "HSE06-D3(BJ)": 2.42}, "dipole_e_Å": 0.23}, {"state": "the saddle", "is": "a saddle", "energy_eV": 2.16, "lengths_Å": {"Si161–Si11": 3.61, "Si161–H159": 2.62, "H163–H162": 1.14, "Si161–H162": 1.52, "Si161–H163": 1.65, "Si11–H159": 1.49}, "angles_deg": {"H162–Si161–Si11": 142, "H163–Si161–Si11": 174, "H159–Si11–Si161": 39, "H162–Si161–H159": 162, "H163–Si161–H159": 155, "Si11–H159–Si161": 120, "Si161–H162–H163": 75, "Si161–H163–H162": 63}, "imaginary_wavenumber_per_cm": 1072, "stiff_vibrations_per_cm": [1660, 2124, 2139, 2159, 2212, 2236], "bonded_neighbours_Å": {"Si11": "H159 1.49, Si27 2.34, Si12 2.39, Ge23 2.39", "H159": "Si11 1.49", "Si161": "H165 1.48, H164 1.48, H162 1.52, H163 1.65", "H162": "Si161 1.52", "H163": "Si161 1.65"}, "loewdin_charges_e": {"Si11": 0.18, "H159": -0.06, "Si161": 0.13, "H162": 0.07, "H163": 0.1, "mean of all atoms": 0.04}, "gap_eV": {"r²SCAN+rVV10": 1.96, "HSE06-D3(BJ)": 2.41}, "dipole_e_Å": 0.19}, {"state": "the path's end", "is": "a minimum", "energy_eV": -0.19, "lengths_Å": {"Si161–Si11": 2.33, "Si161–H159": 1.49, "H163–H162": 0.74, "Si161–H162": 4.13, "Si161–H163": 4.49, "Si11–H159": 3.17}, "stiff_vibrations_per_cm": [2153, 2200, 2210, 2211, 4410], "bonded_neighbours_Å": {"Si11": "Si161 2.33, Si27 2.34, Si12 2.40, Ge23 2.39", "H159": "Si161 1.49", "Si161": "H165 1.49, H159 1.49, H164 1.49, Si11 2.33", "H162": "H163 0.74", "H163": "H162 0.74"}, "loewdin_charges_e": {"Si11": 0.03, "H159": -0.06, "Si161": 0.41, "H162": 0.03, "H163": 0.04, "mean of all atoms": 0.04}, "gap_eV": {"r²SCAN+rVV10": 1.96, "HSE06-D3(BJ)": 2.41}, "dipole_e_Å": 0.22}, {"state": "the surface after the step", "is": "a minimum", "lengths_Å": {"Si161–Si11": 2.33, "Si161–H159": 1.49, "Si11–H159": 3.17}, "stiff_vibrations_per_cm": [2153, 2199, 2210, 2211], "bonded_neighbours_Å": {"Si11": "Si161 2.33, Si27 2.34, Si12 2.40, Ge23 2.39", "H159": "Si161 1.49", "Si161": "H165 1.49, H159 1.49, H164 1.49, Si11 2.33"}, "loewdin_charges_e": {"Si11": 0.03, "H159": -0.07, "Si161": 0.41, "mean of all atoms": 0.04}, "gap_eV": {"r²SCAN+rVV10": 1.96, "HSE06-D3(BJ)": 2.41}, "band_edges_from_the_vacuum_eV": {"r²SCAN+rVV10": {"highest_filled": -5.23, "lowest_empty": -3.27}, "HSE06-D3(BJ)": {"highest_filled": -5.46, "lowest_empty": -3.05}}, "dipole_e_Å": 0.22}, {"state": "the leaving gas", "is": "a molecule of H₂", "lengths_Å": {"H163–H162": 0.74}, "stiff_vibrations_per_cm": [4435], "bonded_neighbours_Å": {"H162": "H163 0.74", "H163": "H162 0.74"}, "loewdin_charges_e": {"H162": 0.04, "H163": 0.04, "mean of all atoms": 0.04}, "homo_lumo_gap_eV": {"r²SCAN+rVV10": 10.91, "HSE06-D3(BJ)": 11.49}}]}, "structures": {"about": "Positions in Å of the reacting groups and the atoms that hold them, with the vacuum along +z. The slab is periodic in its plane, so two bonded atoms may be printed a cell apart. The minima and saddles are r²SCAN+rVV10's.", "the path's start": "Si11 8.47 7.74 15.18; Si12 10.86 7.70 15.14; Ge23 7.80 5.80 13.97; Si27 7.84 9.62 13.92; H159 7.96 7.78 16.58; Si161 5.77 6.29 17.96; H162 5.78 5.96 16.51; H163 4.56 5.69 18.59; H164 6.99 5.75 18.59; H165 5.73 7.76 18.13", "the saddle": "Si11 8.50 7.76 15.17; Si12 10.89 7.70 15.12; Ge23 7.80 5.80 14.00; Si27 7.84 9.62 13.92; H159 8.05 7.83 16.59; Si161 6.00 6.40 17.38; H162 4.74 5.54 17.38; H163 4.83 5.92 18.45; H164 6.94 5.78 18.35; H165 5.61 7.76 17.82", "the path's end": "Si11 8.44 7.74 15.19; Si12 10.85 7.70 15.14; Ge23 7.80 5.80 13.96; Si27 7.84 9.62 13.92; H159 7.99 6.53 18.08; Si161 7.59 7.77 17.36; H162 3.95 9.23 18.68; H163 4.01 9.75 19.21; H164 6.10 7.82 17.30; H165 8.08 8.94 18.12"}, "run_times": ["relaxations with the learned potential PET-MAD and D3(BJ) (160 atoms): 39 s on 8 vCPUs (AMD EPYC).", "search for the step's paths with the learned potential PET-MAD and D3(BJ) (165 atoms): 3,090 s on 16 vCPUs (Intel Xeon).", "r²SCAN+rVV10 relaxation in our DFT code, with the learned potential PET-MAD choosing the steps, 5 runs (160 to 165 atoms): 70 to 131 s each on 16 vCPUs (AMD EPYC, Intel Xeon).", "r²SCAN+rVV10 single point in our DFT code, with a search for lower electronic states, 8 runs (160 to 165 atoms): 123 to 262 s each on 16 vCPUs (AMD EPYC, Intel Xeon).", "r²SCAN+rVV10 relaxation of a molecule in our DFT code, with the learned potential PET-MAD choosing the steps, 2 runs (2 to 5 atoms): 17 to 19 s each on 8 vCPUs (AMD EPYC).", "r²SCAN+rVV10 single point of a molecule in our DFT code, with a search for lower electronic states, 2 runs (2 to 5 atoms): 17 to 20 s each on 8 vCPUs (AMD EPYC).", "r²SCAN+rVV10 search for saddles and their ends in our DFT code, with the learned potential PET-MAD choosing the steps (165 atoms): 2,966 s on 16 vCPUs (AMD EPYC).", "rev-vdW-DF2 single point of a molecule in our DFT code, with a search for lower electronic states, 2 runs (2 to 5 atoms): 10 to 12 s each on 8 vCPUs (AMD EPYC).", "RPBE single point of a molecule in our DFT code, with a search for lower electronic states, 2 runs (2 to 5 atoms): 6 to 7 s each on 8 vCPUs (AMD EPYC).", "HSE06-D3(BJ) single point of a molecule in our DFT code, with a search for lower electronic states, 2 runs (2 to 5 atoms): 15 to 28 s each on 8 vCPUs (AMD EPYC, Intel Xeon).", "ωB97M-V single point of a molecule in our DFT code, with a search for lower electronic states, 2 runs (2 to 5 atoms): 29 to 37 s each on 8 vCPUs (AMD EPYC).", "rev-vdW-DF2 single point in our DFT code, with a search for lower electronic states (160 atoms): 142 s on 16 vCPUs (Intel Xeon).", "RPBE single point in our DFT code, with a search for lower electronic states (160 atoms): 77 s on 16 vCPUs (AMD EPYC).", "HSE06-D3(BJ) single point in our DFT code, with a search for lower electronic states (160 atoms): 27 s on one H200.", "ωB97M-V single point in our DFT code, with a search for lower electronic states (160 atoms): 91 s on one H200.", "rev-vdW-DF2 single points on 4 structures in our DFT code, with a search for lower electronic states (165 atoms): 454 s on 16 vCPUs (AMD EPYC).", "RPBE single points on 4 structures in our DFT code, with a search for lower electronic states (165 atoms): 326 s on 16 vCPUs (AMD EPYC).", "HSE06-D3(BJ) single points on 4 structures in our DFT code, with a search for lower electronic states (165 atoms): 95 s on one H200.", "ωB97M-V single points on 4 structures in our DFT code, with a search for lower electronic states (165 atoms): 387 s on one H200.", "r²SCAN+rVV10 force constants by finite differences in our DFT code, 5 runs (160 to 165 atoms): 665 to 1,964 s each on 16 vCPUs (AMD EPYC, Intel Xeon).", "r²SCAN+rVV10 force constants by finite differences in our DFT code, 2 runs (2 to 5 atoms): 27 to 48 s each on 8 vCPUs (AMD EPYC).", "single points of a molecule or a capped cluster in HSE06-D3(BJ), ωB97M-V, r²SCAN+rVV10, in a triple-zeta basis, in our DFT code, 7 runs (2 to 19 atoms): 3 to 15 s each on 8 vCPUs (AMD EPYC).", "CCSD(T) of a molecule or a capped cluster in a triple-zeta basis, with MP2 in a quadruple-zeta one, in our DFT code, 3 runs (2 to 14 atoms): 4 to 44 s each on 8 vCPUs (AMD EPYC).", "CCSD(T) of a molecule or a capped cluster in a triple-zeta basis, with MP2 in a quadruple-zeta one, in our DFT code, 4 runs (17 to 19 atoms): 40 to 73 s each on 16 vCPUs (AMD EPYC, Intel Xeon)."]}